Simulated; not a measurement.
{"formula": "NiPt2F8", "space_group": "C2/m", "property": "effective masses", "method": {"name": "r²SCAN+U without spin–orbit coupling or phonons, as the bare bands' conductivity masses, averaged over each edge's carriers at 300 K", "program": "The DFT code and BoltzTraP2 26.3.1"}, "notes": ["A carrier's mass is the harmonic mean over directions.", "The distance to the next band is the least at one k-point, among the states within 0.1 eV of the edge.", "The masses are averaged over magnetic domains.", "Spin–orbit coupling on its heavy atoms can change the masses markedly.", "The moments are held in their order, which a real crystal may have lost at 300 K. Another order, even of nearly the same energy, can halve or double a heavy mass.", "Values are capped at 50 mₑ. A heavier mass is only rough, and the interpolation's noise can make it far too light.", "These masses can depend strongly on the U, and with the same U two codes differed by a quarter in one of our tests. Real carriers in such a crystal may hop as small polarons, which are left out.", "The remaining notes are on the crystal's structure and ground state.", "The magnetic orders were compared without spin–orbit coupling, which is strong on Pt, and can change which is lowest.", "r²SCAN+U can choose the wrong magnetic order, or give one to a crystal that really has none."], "caution": "Some of these results are doubtful; see the notes after them.", "structure": {"cell": {"a": 8.979, "b": 6.615, "c": 4.713, "beta": 95.99}, "sites": [["Ni", "2a", 0, 0, 0], ["Pt", "4i", 0.374, 0, 0.7487], ["F", "4i", 0.1567, 0, 0.7387], ["F", "4i", 0.4033, 0, 0.2537], ["F", "8j", 0.1234, 0.2036, 0.242]], "relaxed_in": "r²SCAN+U (U = 2.4 eV on Ni)", "starting_structure": "a calculated one from the Alexandria database"}, "values": {"electron_mass_mₑ": 1.9, "electron_masses_by_direction_mₑ": {"along c": 0.66, "normal to the bc plane": 15, "along b": "over 50"}, "electron_density_of_states_mass_mₑ": 6.0, "effective_density_of_conduction_states_at_300_K_per_cm3": 3.7e+20, "distance_to_the_next_conduction_band_of_its_spin_eV": 0.1, "hole_mass_mₑ": 5.9, "hole_masses_by_direction_mₑ": {"along b": 4.3, "at 2° from the normal to the bc plane": 4.5, "at 2° from c": 19}, "hole_density_of_states_mass_mₑ": 5.5, "effective_density_of_valence_states_at_300_K_per_cm3": 3.2e+20, "distance_to_the_next_valence_band_of_its_spin_eV": 0.01}, "ground_state": {"method": "r²SCAN+U", "program": "dft", "energy_above_hull_meV_per_atom": 111, "magnetic_order": "antiferromagnetic"}, "notes_on_the_results": {"notes": ["Electrons: 0.66 mₑ along c, 15.2 normal to the bc plane and 54 along b, with a harmonic mean of 1.88. Their density-of-states mass, with all bands and valleys, is 6.00 mₑ. At the edge's own wavevector, the next band of its spin lies 0.18 eV higher. Among the states within 0.1 eV of the edge, that vertical distance falls to about 0.10 eV.", "The gap of these bands, 1.15 eV, is well under HSE06's, 2.84, but HSE06 can overstate the gaps of such compounds, so either may be the nearer.", "The magnetic cell is twice as large as the crystal's primitive cell. That folds the bands, so the next band can be the same one, brought from another wavevector.", "The remaining notes are on the crystal's structure and ground state.", "Started from a learned potential's guess instead, DFT relaxes the crystal into another form, with space group C2/m and 13.61 Å³ per atom, which is 103 meV per atom lower, and which the energy above the hull doesn't count.", "In its magnetic order, a distortion strains the crystal by up to 0.3%, which is averaged out in the structure that is given.", "The crystal has moments on Pt, which has no U, and in our tests on such compounds the gap in r²SCAN+U was typically a third of HSE06's."], "on_the_method": {"known_error": "We have no test on magnets or on bands as narrow as its holes', whose masses depend strongly on the functional and the U, and whose real carriers often hop as small polarons."}}, "run_times": {"this_property": ["r²SCAN+U single point with band energies, 6 runs (22 atoms, 168 k-points, spin-polarised): from 22 s (bands at 1 k-point) to 70 s (bands at 320 k-points) on 16 vCPUs (AMD EPYC), summing to 5.0 min.", "BoltzTraP2, band interpolation and Boltzmann transport (22 atoms, 22 bands, 622 irreducible k-points): 14 s on 4 vCPUs (AMD EPYC).", "Together these used 80 vCPU-minutes."]}}